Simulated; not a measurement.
{"formula": "Cs2Ag2ZrSe4", "space_group": "C222", "property": "refractive index and optical absorption", "method": {"name": "r²SCAN+rVV10 by independent particles, moved to HSE06's gap, without excitons, local fields, phonons or spin–orbit coupling", "program": "dft", "known_error": "In our tests on 54 crystals with direct gaps over 1.2 eV, it missed the refractive index measured below the gap by 3% on average, while Abbe numbers were about a quarter too high, and absorption near the edge was often only half the measured."}, "notes": ["The onsets share the error of HSE06's gap. In our tests on nine compounds of Cu with an early transition metal, HSE06 was usually too wide, by 0.3 eV on average, and in two such oxides of Ag it was within 0.25.", "Coordinates of k are in the reciprocal axes of the conventional cell.", "The remaining notes are on the crystal's structure and ground state.", "r²SCAN+rVV10 puts Cu's and Ag's filled d levels too high, so such a compound's gap is typically 0.6 to 1.1 eV too narrow, and can close."], "structure": {"cell": {"a": 6.268, "b": 14.301, "c": 6.261}, "sites": [["Cs", "4k", 0.25, 0.25, 0.2692], ["Ag", "2a", 0, 0, 0], ["Ag", "2c", 0.5, 0, 0.5], ["Zr", "2b", 0, 0.5, 0], ["Se", "8l", 0.2336, 0.3952, 0.768]], "relaxed_in": "r²SCAN+rVV10", "starting_structure": "a calculated one, made by putting other elements into a structure from the Materials Project or the Crystallography Open Database and relaxing it with the learned potential PET-OMat"}, "values": {"refractive_index_at_long_wavelengths": 2.3, "electronic_permittivity": 5.27, "refractive_index_at_589_nm": 2.45, "refractive_index_at_589_nm_by_polarisation": {"along a": 2.47, "along b": 2.41, "along c": 2.47}, "birefringence_at_long_wavelengths": 0.052, "birefringence_at_589_nm": 0.061, "abbe_number": 10, "onset_of_direct_absorption_at_1_per_μm_eV": 3.22, "onset_above_band_gap_eV": 0.48, "onset_of_direct_absorption_at_10_per_μm_eV": 3.42, "direct_absorption_at_589_nm_per_μm": 0, "efficiency_of_an_ideal_solar_cell_0.5_μm_thick_by_direct_absorption_percent": 2.4}, "ground_state": {"method": "r²SCAN+rVV10", "program": "dft", "energy_above_hull_meV_per_atom": 0, "magnetic_order": "none"}, "notes_on_the_results": {"notes": ["Every transition is moved up by 0.55 eV, which makes the least direct gap 3.12 eV, as in HSE06. The band gap in HSE06 is 2.73 eV, and without phonons nothing is absorbed between the two.", "The transition across r²SCAN+rVV10's least direct gap, at the zone-boundary point k = (0, 0, 0.5), is weak: its Kane energy 2|p|²/m is 0.32 eV, as a mean over polarisations (0.96 along a, 0.00 along b and 0.00 along c). The first transition at that point whose mean Kane energy is 1 eV or more lies 1.12 eV higher.", "Some polarisation reaches 1 per μm at 3.14 eV, and at 3.31 eV all of them do, a spread of 0.17 eV. By axis, it is first reached at 3.14 eV along a, 3.22 eV along b and 3.31 eV along c.", "Up to 10 eV, the mean ε₂, smoothed by 0.1 eV, has peaks of 7.8 at 4.1 eV, 6.4 at 5.0 eV and 5.2 at 8.1 eV.", "Sunlight (AM1.5G) offers 3.7 mA/cm² above the band gap of 2.73 eV, of which a film 500 nm thick on a mirror, with no reflection at its front, absorbs 1.1 by direct transitions. With only the radiative loss of a perfect absorber with that gap, a film's efficiency would be 2.4%. With so indirect a gap a real film also absorbs with a phonon's help, as silicon does, and could be far more efficient."]}, "run_times": {"this_property": ["HSE06 single point with band energies (9 atoms, 36 k-points, bands at 4 k-points): 19 s on 16 vCPUs (AMD EPYC).", "r²SCAN+rVV10 single point with independent-particle optics (9 atoms, 64 k-points, 32-point k-mesh for the optics, 121 bands, k·p interpolation between the k-points): 65 s on 4 vCPUs (Intel Xeon).", "r²SCAN+rVV10 single point with independent-particle optics (9 atoms, 64 k-points, 1 k-point for the optics, 26 empty bands): 66 s on 4 vCPUs (Intel Xeon).", "Together these used 14 vCPU-minutes."]}}